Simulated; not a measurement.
{"formula": "K3Ta2AsSe11", "space_group": "Cc", "property": "relaxed structure and ground state", "method": {"name": "PBEsol", "program": "dft", "in_general": "The crystal is relaxed with density functional theory in a plane-wave PAW code, using PBEsol, a GGA functional, with spin. DFT starts from a learned potential's guess (PET-MAD or PET-OMat) where that lies near the starting structure, and from the starting structure too where the guess goes far. A few collinear magnetic orders are tried wherever a moment survives, and the relaxation keeps the starting symmetry unless such an order lowers it. All this is at 0 K, for perfectly ordered crystals, without zero-point energy, spin–orbit coupling, a Hubbard U or long-range dispersion forces."}, "values": {"volume_Å3_per_atom": 27.25, "density_g_per_cm3": 5.1, "formation_energy_eV_per_atom": -0.715, "band_gap_eV": 1.09, "least_direct_gap_eV": 1.17, "magnetic_order": "none"}, "structure": {"cell": {"a": 14.833, "b": 12.961, "c": 9.773, "beta": 99.45}, "sites": [["K", "4a", 0, 0.0692, 0], ["K", "4a", 0.1159, 0.4175, 0.758], ["K", "4a", 0.2434, 0.0735, 0.6585], ["Ta", "4a", 0.2006, 0.2281, 0.2705], ["Ta", "4a", 0.3815, 0.298, 0.0813], ["As", "4a", 0.4647, 0.1617, 0.8063], ["Se", "4a", 0.0364, 0.1682, 0.6677], ["Se", "4a", 0.0865, 0.3124, 0.0762], ["Se", "4a", 0.1176, 0.345, 0.4296], ["Se", "4a", 0.1285, 0.0756, 0.3292], ["Se", "4a", 0.2059, 0.2059, 0.0062], ["Se", "4a", 0.2956, 0.4697, 0.0253], ["Se", "4a", 0.3058, 0.4055, 0.255], ["Se", "4a", 0.3325, 0.2489, 0.4825], ["Se", "4a", 0.3696, 0.1583, 0.285], ["Se", "4a", 0.3951, 0.3272, 0.8213], ["Se", "4a", 0.3872, 0.1018, -0.0016]], "relaxed_in": "PBEsol", "starting_structure": "a measured one from the Crystallography Open Database", "before_relaxation": {"space_group": "Cc", "cell": {"a": 14.924, "b": 12.938, "c": 9.943, "beta": 100.32}, "sites": [["K", "4a", 0, 0.0675, 0], ["K", "4a", 0.1196, 0.4193, 0.7515], ["K", "4a", 0.2468, 0.0768, 0.6657], ["Ta", "4a", 0.2014, 0.2274, 0.272], ["Ta", "4a", 0.3861, 0.2904, 0.0871], ["As", "4a", 0.4651, 0.1494, 0.818], ["Se", "4a", 0.0383, 0.1704, 0.6733], ["Se", "4a", 0.0902, 0.3098, 0.0718], ["Se", "4a", 0.1208, 0.3481, 0.4265], ["Se", "4a", 0.1297, 0.0765, 0.3289], ["Se", "4a", 0.2062, 0.2015, 0.0126], ["Se", "4a", 0.3006, 0.4625, 0.0241], ["Se", "4a", 0.3089, 0.4046, 0.2488], ["Se", "4a", 0.3337, 0.2471, 0.4821], ["Se", "4a", 0.3703, 0.1554, 0.2944], ["Se", "4a", 0.3952, 0.3136, 0.828], ["Se", "4a", 0.4006, 0.0925, 0.0125]]}}, "measured": ["Measured at an unlisted temperature: a = 14.924 Å, b = 12.938 Å, c = 9.943 Å and β = 100.32° (Do and Kanatzidis, Journal of Alloys and Compounds 381, 41, 2004; COD 1536479). The relaxed volume is 1.9% smaller. In the measured cell, the relaxed fractional coordinates put every atom within 0.22 Å of its measured place. One K atom's nearest As in the measured crystal lies at 3.47 Å, and in the relaxed one those two lie 3.55 Å apart. Either the calculation or the measurement may be at fault, since published coordinates are often much less sure than the cell."], "notes_on_the_results": {"notes": ["Relaxed K₃Ta₂AsSe₁₁: space group Cc, 34 atoms in the primitive cell, 27.25 Å³ per atom, 5.10 g/cm³", "Neighbours: K1 has 11 Se at 3.31 to 3.96 Å [1 more Se at 4.39 Å]. K2 has 10 Se at 3.35 to 3.92 Å and 1 As at 3.95 Å [1 more Se at 4.05 Å]. K3 has 9 Se at 3.22 to 3.93 Å and 1 As at 3.55 Å [1 more Se at 4.15 Å]. Ta1 and Ta2 have 7 Se at 2.35 to 2.85 Å [distorted TaSe₇ pentagonal bipyramid]. As has 3 Se (1 at 2.39, 1 at 2.40 and 1 at 2.48 Å) and 2 K at 3.55 and 3.95 Å. Se1 and Se4 have 1 Ta at 2.35 to 2.36 Å and 4 K at 3.22 to 3.61 Å. Se2 has 1 Se at 2.43 Å, 1 Ta at 2.57 Å (Se–Se–Ta 63°) and 3 K (1 at 3.44, 1 at 3.49 and 1 at 3.92 Å). Se3 has 1 As at 2.39 Å, 1 Ta at 2.62 Å (As–Se–Ta 100°) and 2 K at 3.35 and 3.50 Å. Se5 has 1 Se at 2.43 Å, 2 Ta at 2.61 and 2.85 Å and 4 K at 3.52 to 3.93 Å. Se6 and Se8 have 1 Se at 2.38 to 2.40 Å, 1 Ta at 2.58 to 2.62 Å (Se–Se–Ta 63°) and 2 K at 3.26 to 3.48 Å. Se7 has 1 Se at 2.38 Å, 2 Ta at 2.59 and 2.80 Å and 2 K at 3.45 and 3.64 Å. Se9 has 2 Se at 2.40 and 2.95 Å, 2 Ta at 2.65 and 2.72 Å and 2 K at 3.65 and 3.83 Å. Se10 has 1 As at 2.40 Å, 1 Ta at 2.61 Å (As–Se–Ta 92°) and 2 K at 3.80 and 3.96 Å. Se11 has 1 As at 2.48 Å, 1 Ta at 2.68 Å, 2 Se at 2.95 and 3.02 Å and 3 K (1 at 3.64, 1 at 3.66 and 1 at 3.90 Å). The shortest Ta–Ta distance is 3.61 Å.", "Formation energy: −0.715 eV per atom, from bcc K (space group Im-3m), bcc Ta (space group Im-3m), grey As (space group R-3m) and trigonal Se (space group P3_121).", "Magnetism: no moments survive from a start with parallel spins.", "Band gap (PBEsol): 1.09 eV, indirect, from a point near k = (0, 0.6, 0) to a point near k = (0.82, 0, −0.58). The least direct gap is 1.17 eV, at a point near k = (0.67, 0.04, 0.39). Here k is in the reciprocal axes of the conventional cell."]}, "run_times": {"this_calculation": ["The learned potential PET-MAD, first guess at the structure, which DFT may not use (34 atoms): 11 s on 4 vCPUs (Intel Xeon).", "PBEsol single point, 2 runs (34 atoms): 14 s (12 k-points, spin-polarised) and 36 s (48 k-points) on 16 vCPUs.", "PBEsol relaxation (34 atoms, 12 k-points, 11 steps): 34 s on 16 vCPUs (Intel Xeon).", "PBEsol single point with band energies, 4 runs (34 atoms, 12 k-points): from 26 s (bands at 15 k-points) to 62 s (bands at 54 k-points) on 16 vCPUs, summing to 3.1 min.", "Together these used 72 vCPU-minutes."]}}